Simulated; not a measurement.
{"formula": "CsTl2ZnF5", "space_group": "I4/mcm", "property": "orbital make-up of the electronic states", "method": {"name": "r²SCAN, with Löwdin's projections of the states", "program": "our DFT code", "known_error": "In our tests on 61 crystals, our DFT code and VASP agreed within 0.05 eV on a centre and 1 point on a share nine times in ten, but another choice of orbitals often changes a share by 10 to 60% of itself, and typically moves a centre by 0.1 eV, or by 0.3 for an early metal's d and 0.7 for a metal's p."}, "notes": ["Our DFT code projects the states on free atoms' orbitals, made orthogonal by Löwdin's method, and our own script averages over energy, so counts and shares are approximate.", "A shell's centre is the mean energy of the middle 80% of its filled states, over all its element's atoms, and its marks are the means around their 10% and 90% points. Its count includes its share of the bonds, so a formally empty shell has one too.", "What a shell has below the lowest energy that is counted, as in the 2s bands of N, O and F, is left out, so its count can be short.", "In our tests against measurement (in arXiv:1505.05245 and arXiv:2007.11150), r²SCAN put the d states of Zn and Cd 1.6 to 3.2 eV too high.", "Energies are from the valence-band top, and states are counted down to −12 eV, or −17 for Cs 5p, Tl 6s and Zn 3d. A shell may have gaps between its marks, so its centre is a mean and needn't be a level. Weight in a distant band can pull a mark far out, and the centre too.", "The shares of the highest filled and the lowest empty state are means over any states that are degenerate with them. Those within 0.3 eV can differ, since a flatter band nearby can outweigh that state.", "The empty d shell of Cs isn't projected on, so the other atoms' shares take in part of that weight.", "These states are calculated without spin–orbit coupling, which would split Cs 5p and Tl 6p.", "The remaining notes are on the crystal's structure and ground state.", "Without spin–orbit coupling, the gap in r²SCAN of a halide of Tl or Pb is typically about 10% too narrow."], "caution": "Some of these results are doubtful; see the notes after them.", "structure": {"cell": {"a": 7.532, "c": 12.436}, "sites": [["Cs", "4a", 0, 0, 0.25], ["Tl", "8h", 0.1869, 0.6869, 0], ["Zn", "4b", 0, 0.5, 0.25], ["F", "4c", 0, 0, 0], ["F", "16l", 0.1412, 0.6412, 0.3434]], "relaxed_in": "r²SCAN", "starting_structure": "a calculated one from the Alexandria database"}, "values": {"filled_shells": {"Cs 5p": {"electrons_per_atom": 5.9, "centre_eV": -6.14, "lower_mark_eV": -6.3, "upper_mark_eV": -4.6}, "Tl 6s": {"electrons_per_atom": 1.8, "centre_eV": -2.41, "lower_mark_eV": -5.1, "upper_mark_eV": -0.3}, "Tl 6p": {"electrons_per_atom": 0.5, "centre_eV": -3.28, "lower_mark_eV": -5.9, "upper_mark_eV": -1.2}, "Zn 3d": {"electrons_per_atom": 9.9, "centre_eV": -4.25, "lower_mark_eV": -5.4, "upper_mark_eV": -1.9}, "F 2p": {"electrons_per_atom": 5.7, "centre_eV": -2.78, "lower_mark_eV": -5.2, "upper_mark_eV": -1.3}}, "shares_within_0.3_eV_of_the_valence_band_top_percent": {"F 2p": 55, "Tl 6s": 41, "Tl 6p": 2, "Zn 3d": 1, "the rest": 2}, "shares_within_0.3_eV_of_the_conduction_band_bottom_percent": {"Tl 6p": 52, "F 2p": 7, "the rest": 41}, "shares_of_the_highest_filled_state_percent": {"F 2p": 53, "Tl 6s": 44, "Zn 3d": 1, "Tl 6p": 1, "the rest": 1}, "shares_of_the_lowest_empty_state_percent": {"Tl 6p": 51, "F 2p": 6, "the rest": 43}}, "ground_state": {"method": "r²SCAN", "program": "our DFT code", "energy_above_hull_meV_per_atom": 43, "magnetic_order": "none"}, "notes_on_the_results": {"notes": ["The highest energy at which Cs 5p holds most of the states is −6.00 eV, and the next band begins 0.40 eV above that.", "The rest of the states lies in shells that aren't named, such as most elements' outer s, or in no orbital, as between the atoms. At the conduction-band bottom it is so large that the named shells are a poor description. Most metals' empty p shells aren't projected on, so their neighbours' counts and shares take in part of that weight."]}, "run_times": {"this_property": ["Our DFT code, r²SCAN single point with density of states (18 atoms, 4×4×4 k-mesh, 9×9×9 k-mesh for the density of states): 18 s on 16 vCPUs (Intel Xeon)."]}}